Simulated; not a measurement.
{"formula": "ZrSe5", "space_group": "Cmcm", "property": "Bader charges", "method": {"name": "r²SCAN+rVV10, with Bader's analysis of the density", "program": "our DFT code", "known_error": "In our tests on over 100 crystals, our DFT code's and VASP's mean charges of an element differed by 0.01 e in the median, and by about 0.3 e at most, in perchlorates, where our DFT code's match a calculation with all the electrons."}, "notes": ["Sites are numbered by element in the order of the structure's list, and are given only where an element's atoms differ by 0.05 e or more.", "A Bader charge is not an oxidation state: in a salt it's usually smaller, and in an alloy it also counts how the atoms share the space.", "Our own script averages the atoms' charges, and gives any maximum of the density on a bond between two like atoms of a non-metal or metalloid to those atoms.", "Electrons between the atoms, as in an electride, count as an atom's unless the density has a maximum there."], "caution": "The crystal's structure or ground state is in some doubt; see the notes after the results.", "values": {"mean_charges_e": {"Zr": 1.92, "Se": -0.38}, "charges_of_unlike_sites_e": {"Se1": -0.69, "Se2": -0.15, "Se3": -0.47}, "mean_basin_volumes_Å3": {"Zr": 12.9, "Se": 28.7}}, "structure": {"cell": {"a": 3.704, "b": 13.807, "c": 12.354}, "sites": [["Zr", "4c", 0, 0.1762, 0.25], ["Se", "4c", 0, 0.8221, 0.25], ["Se", "8f", 0, 0.2825, 0.0602], ["Se", "8f", 0, 0.441, 0.6541]], "relaxed_in": "r²SCAN+rVV10", "starting_structure": "a calculated one, made by putting other elements into a structure from the Materials Project or the Crystallography Open Database and relaxing it with the learned potential PET-OMat"}, "ground_state": {"method": "r²SCAN+rVV10", "program": "our DFT code", "energy_above_hull_meV_per_atom": 37, "magnetic_order": "none"}, "notes_on_the_results": {"notes": ["The remaining notes are on the crystal's structure and ground state.", "The ground state's bands, in r²SCAN+rVV10, touch or overlap only slightly, and that functional can close a real gap."]}, "run_times": {"this_property": ["Our DFT code, r²SCAN+rVV10 single point with Bader charges (12 atoms, 180 k-points): 12 s on 16 vCPUs (AMD EPYC)."]}}